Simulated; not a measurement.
{"material": "amorphous Ta₄₃Zr₃₈Ti₁₉ oxide", "nominal_atomic_percent": {"O": 68.9, "Ta": 13.37, "Ti": 5.91, "Zr": 11.82}, "how_its_cells_were_made": "The learned potential PET-MAD-S 1.6 cooled 6 melts of about 102 atoms (starting temperature 4200 to 4400 K) at 91 to 97 K/ps, with its pressure corrected to DFT's, to 45% of their starting temperature, and then to 300 K in a few ps. VASP, in r²SCAN+rVV10 without spin, then relaxed each glass's atoms and volume at 0 K. Springs kept the hot anions from pairing. So fast a quench leaves more disorder than a real glass has, and the composition may really crystallise or unmix.", "cell": "Number 1 of 6. One cell's values scatter about the glass's.", "atoms_in_the_cell": {"O": 71, "Ta": 14, "Ti": 6, "Zr": 12}, "structure": {"method": "A learned potential's quench, last relaxed in r²SCAN+rVV10 by our DFT code.", "cubic_cell_side_angstrom": 10.876, "positions_angstrom": {"O": [[9.87, 10.57, 8.91], [8.29, 2.54, 5.35], [7.29, 3.28, 0.77], [0.07, 2.93, 10.58], [10.14, 3.95, 4.74], [10.4, 8.28, 3.78], [1.38, 9.88, 6.6], [5.51, 9.78, 2.67], [4.0, 5.47, 8.01], [9.12, 5.26, 7.22], [4.55, 7.98, 8.51], [6.94, 2.4, 3.11], [6.27, 0.46, 4.93], [5.24, 7.2, 3.48], [6.01, 5.46, 6.1], [2.6, 9.94, 9.16], [5.82, 7.84, 6.24], [8.65, 0.52, 2.85], [5.99, 5.54, 1.24], [0.43, 5.31, 0.54], [9.58, 2.85, 2.14], [2.19, 7.75, 10.49], [8.88, 5.77, 1.55], [7.08, 7.47, 0.09], [5.17, 3.51, 9.94], [7.61, 7.49, 7.89], [0.95, 1.16, 8.27], [6.66, 4.82, 3.8], [0.38, 3.94, 7.18], [6.49, 0.62, 1.18], [6.56, 1.55, 9.39], [0.26, 6.41, 5.8], [2.77, 7.0, 2.6], [4.17, 4.66, 2.75], [4.26, 9.45, 5.31], [2.19, 9.33, 1.81], [2.15, 2.08, 5.34], [7.26, 3.48, 7.31], [5.05, 10.47, 7.47], [2.49, 7.53, 6.61], [0.4, 0.46, 3.31], [7.73, 10.52, 7.22], [8.27, 8.85, 1.78], [10.01, 8.59, 6.7], [9.61, 7.17, 9.75], [2.51, 4.88, 5.31], [7.5, 9.79, 10.03], [4.49, 8.11, 0.9], [3.39, 0.3, 3.36], [2.99, 2.38, 10.13], [9.49, 10.77, 5.12], [0.81, 0.41, 0.5], [8.95, 1.14, 10.76], [1.71, 5.16, 9.27], [3.31, 0.38, 0.79], [8.42, 6.46, 4.66], [10.82, 7.83, 0.96], [4.97, 10.18, 10.38], [2.81, 3.39, 7.72], [4.78, 2.41, 1.7], [1.93, 2.57, 2.5], [8.91, 4.44, 10.02], [9.17, 2.16, 8.36], [4.8, 2.72, 4.56], [7.26, 8.81, 4.67], [3.47, 5.34, 0.17], [10.56, 1.8, 6.14], [6.48, 5.53, 9.07], [1.86, 8.61, 4.24], [0.55, 6.94, 8.2], [0.42, 5.96, 3.05]], "Ta": [[9.33, 3.33, 6.84], [6.2, 9.89, 6.09], [1.88, 0.74, 2.22], [0.94, 7.74, 2.58], [9.37, 7.06, 7.75], [3.21, 9.46, 10.86], [3.36, 4.09, 9.49], [9.79, 4.24, 0.75], [4.25, 6.23, 1.57], [6.0, 3.91, 2.22], [0.74, 6.7, 10.12], [7.95, 0.3, 9.01], [5.62, 6.57, 7.8], [10.84, 1.23, 9.97]], "Ti": [[8.05, 1.62, 1.48], [6.56, 6.79, 4.75], [1.47, 2.42, 6.94], [8.72, 7.37, 0.66], [10.1, 5.72, 4.42], [0.98, 8.2, 5.78]], "Zr": [[1.92, 5.52, 7.12], [2.96, 3.46, 4.1], [8.81, 9.5, 3.69], [3.84, 8.85, 3.47], [7.15, 3.7, 9.36], [4.8, 1.5, 10.7], [9.88, 1.78, 4.07], [6.36, 9.23, 0.78], [6.48, 3.5, 5.36], [10.44, 10.69, 6.94], [3.42, 9.28, 7.43], [5.39, 0.89, 3.14]]}}, "density": {"method": "The volume that VASP's r²SCAN+rVV10 gave after the learned potential's quench.", "known_error": "It was 4% from the measured density (root mean square) in 45 oxide glasses and dense films.", "g_per_cm3": 6.52}, "thermal_conductivity": {"method": "Calculated by the harmonic theory of Allen and Feldman, in r²SCAN+rVV10 without spin, by our plane-wave PAW DFT code. That relaxed the cell's atoms again at its volume, to 0.003 eV/Å, and found its force constants by perturbation theory, at 500 eV and Γ. They were interpolated to 4×4×4 wavevectors, with the long-ranged forces of the Born charges. A mode's diffusivity sums its couplings to the others by the heat flux, and we gave that sum's delta function a Gaussian's standard deviation of 1.1 meV, which is four spacings of the lower half of the modes. The modes have Bose–Einstein statistics, and the structure is frozen at every temperature. Anharmonicity, the long free paths of sound waves, any electrons' heat and a film's interfaces are left out.", "known_error": "It usually reads low, and it failed its check on films. For about 55 bulk oxide glasses at room temperature, it gave a median 0.8 of the measured value, and 0.65 to 1.1 for eight in ten. About a quarter of those were measured as diffusivities, which we multiplied by our own heat capacities. For 19 oxide and nitride films the median was 0.8 too, but that range was 0.5 to 1.6, and it predicted the changes between one laboratory's films no better than assuming none. In–Zn and In–Ga–Zn oxides read 0.45 to 0.75, and no oxide of Hf or Zr could be checked. Other temperatures are nearly unchecked, and the cold values can be much lower still, as Si₃N₄'s was at 100 K.", "at_300_k_w_per_m_k": 0.843, "along_x_y_and_z_at_300_k_w_per_m_k": [0.861, 0.865, 0.804], "by_temperature_w_per_m_k": {"100 K": 0.402, "150 K": 0.567, "200 K": 0.689, "250 K": 0.778, "300 K": 0.843, "400 K": 0.927, "500 K": 0.975, "600 K": 1.0}}, "dielectric_response": {"method": "Perturbation theory in r²SCAN+rVV10 by our DFT code, on a shifted 2×2×2 mesh, with the ions' part from the harmonic modes at Γ. One soft mode can dominate that part in a cell.", "known_error": "These weren't themselves checked against measurements. In 356 oxide cells both constants were a median 2% above those of a method in VASP, whose static constant erred by about 25% against measured oxides. That one was 1.6 to 1.8 times too high for five of nine films with much La or Zr, and only 0.4 to 0.6 of the four highest measured constants, those of Nb₂O₅, SrTa₂O₆, LaLuO₃ and a bismuth borate.", "electronic_dielectric_constant": 4.75, "static_dielectric_constant": 21.9, "mean_born_charges_e": {"O": -2.54, "Ta": 6.18, "Ti": 4.79, "Zr": 5.41}}, "run_times": ["r²SCAN+rVV10 relaxation, perturbation theory with a field and Allen–Feldman sums in our DFT code (103 atoms): 731 s on 16 vCPUs (AMD EPYC)."]}